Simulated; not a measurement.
{"formula": "Ca2Ga2Al", "space_group": "C2/m", "property": "optical response and colour of a metal", "method": {"name": "r²SCAN", "program": "dft", "known_error": "In our tests on 21 metals, its reflectance near 633 nm missed the measured one by 4 percentage points in the median, but by 19 to 28 in copper, TiN and AuAl₂, and in an earlier test by 38 in VN."}, "notes": ["The spectrum is that of independent particles, without local fields or spin–orbit coupling. The free electrons' damping isn't calculated, but taken as 0.1 eV. The transitions between bands are smeared by 0.1 eV, and their lifetimes, which would smooth peaks and dips, are left out.", "A reflectance is a flat surface's at normal incidence, and the colour is that of its mirror reflection in daylight. They and ε are means over polarisations. The film is free-standing and has that mean ε, and the sunlight is AM1.5G. The sphere is far smaller than the wavelength, and a value for a range is a mean over photon energy.", "The lowest plasmon is taken as the first energy at which ε₁ rises through zero with an ε₂ under 2, or under 5 if that zero is sharp. The strongest peak of energy loss can lie far higher. Over 8 eV ε₁ often grazes zero, so the plasmon can be many eV wide, and another zero could have counted. Its energy hasn't been tested against measurement."], "values": {"unscreened_plasma_energy_of_free_electrons_eV": 3.14, "least_unscreened_plasma_energy_over_polarisations_eV": 2.23, "polarisation_of_plasmon_and_onset": "in the direction in which the crystal conducts best", "lowest_plasmon_eV": 12.68, "interband_onset_eV": null, "reflectance_percent": {"450 nm": 57, "550 nm": 54, "633 nm": 54, "650 nm": 55}, "permittivity_at_633_nm": {"ε1": -0.67, "ε2": 20}, "interband_ε2": {"0.5 eV": 29, "0.75 eV": 22, "1 eV": 21, "1.25 eV": 26, "1.5 eV": 26, "2 eV": 20, "3 eV": 13, "5 eV": 4.9}, "plasmonic_quality_−ε1/ε2_at_633_nm": 0.03, "colour_CIELAB": {"L*": 79, "a*": 2, "b*": -3, "C*": 3}, "sunlight_absorbed_by_an_opaque_piece_percent": 44, "daylight_through_a_10_nm_film_percent": 22, "width_of_hyperbolic_range_eV": 0.0, "absorption_of_a_small_sphere_in_water_um2_per_um3": {"400 to 700 nm": 15, "700 to 1350 nm": 5.2}, "mean_interband_ε2_from_800_to_2500_nm": 24}, "structure": {"cell": {"a": 11.083, "b": 4.414, "c": 10.876, "beta": 118.63}, "sites": [["Ca", "4i", 0.0009, 0, 0.3268], ["Ca", "4i", 0.1878, 0, 0.1057], ["Ga", "4i", 0.3631, 0, 0.4427], ["Ga", "4i", 0.4842, 0, 0.1135], ["Al", "4i", 0.281, 0, 0.6442]], "relaxed_in": "r²SCAN", "starting_structure": "a calculated one from the Alexandria database"}, "ground_state": {"method": "r²SCAN", "program": "dft", "energy_above_hull_meV_per_atom": 4, "magnetic_order": "none"}, "notes_on_the_results": {"notes": ["The free electrons' plasma energy is 3.14 eV (4.0 along b, 2.9 at 50° from c and 2.2 at 21° from a). The plasmon is given for light polarised in the direction in which the crystal conducts best. That polarisation's ε₁ first rises through zero at 1.14 eV, but with an ε₂ of 15 that is too damped to count as a plasmon. The lowest zero that is sharp, or has little loss, is the plasmon at 12.68 eV.", "Up to 8 eV, the mean ε₂ of the transitions between bands has a local peak of 29 at 1.4 eV. For light polarised in the direction in which the crystal conducts best, the ε₂ of the transitions between bands is already over 1 at 0.3 eV, the lowest energy that is looked at, so no onset is given. A clear window, in which it stays under 1 just above the plasmon, is looked for only where the plasmon lies under 5 eV.", "At 633 nm, by axis, ε is −8.2 + 20i nearly perpendicular to the ab plane, 1.9 + 26i at 8° from a and 4.3 + 14i along b. Depending on the polarisation, the reflectance runs from 44 to 63%, a contrast of 19 points.", "The absorption of a small sphere of it in water has no strong, clear peak between 0.5 and 5 eV, but rises to 108 μm² per μm³ by 5 eV. The sphere's plasmon needs ε₁ near −3.5 and a small ε₂.", "From 1.52 eV to 2.59 eV, ε₁ is negative for one polarisation and positive for another, and that is the widest of several such stretches. But to count as hyperbolic it has to be larger in size than ε₂ in both, and no such range is 0.05 eV wide. Within that stretch it comes nearest at 2.01 eV, where ε is −7.3 + 18i nearly perpendicular to the ab plane and 5.9 + 15i along b."]}, "run_times": {"this_property": ["r²SCAN single point with independent-particle optics (10 atoms, 288 k-points, 144-point k-mesh for the optics, 136 bands, k·p interpolation between the k-points): 43 s on 16 vCPUs (AMD EPYC)."]}}